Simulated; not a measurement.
{"formula": "LaIr4In", "space_group": "F-43m", "property": "plasma frequency and Fermi velocity", "method": {"name": "r²SCAN", "program": "The DFT code and BoltzTraP2 26.3.1", "known_error": "In our tests on 28 metals, its plasma frequencies missed the measured ones by 13% in the median and were mostly too high, most of all in the magnets Fe and FeSn, at 1.7 and 2.6 times the measured."}, "notes": ["BoltzTraP2 interpolated the bands from 72 irreducible k-points. The sums over the Fermi surface are at 300 K, without spin–orbit coupling. The plasma frequency is Drude's, unscreened. All electrons are taken to have one mean free path λ, which isn't calculated. Correlations that make electrons heavier are left out."], "values": {"plasma_frequency_eV": 3.29, "rms_fermi_velocity_1e5_m_per_s": 2.54, "resistivity_times_mean_free_path_1e-16_ohm_m2": 12.3}, "structure": {"cell": {"a": 7.584}, "sites": [["La", "4a", 0, 0, 0], ["Ir", "16e", 0.6242, 0.6242, 0.6242], ["In", "4c", 0.25, 0.25, 0.25]], "relaxed_in": "r²SCAN", "starting_structure": "a calculated one from the Alexandria database"}, "ground_state": {"method": "r²SCAN", "program": "dft", "energy_above_hull_meV_per_atom": 109, "magnetic_order": "none"}, "notes_on_the_results": {"notes": ["On their own k-mesh, these sums have 1.16 states per eV and atom at the Fermi level."]}, "run_times": {"this_property": ["r²SCAN single point with band energies, 3 runs (6 atoms, 432 k-points): from 14 s (bands at 35 k-points) to 24 s (bands at 320 k-points) on 4 vCPUs, summing to 57 s.", "BoltzTraP2, band interpolation and Boltzmann transport, 2 runs (6 atoms, 6 bands): 5 s (35 irreducible k-points) and 6 s (72 irreducible k-points) on 4 vCPUs (Intel Xeon).", "Together these used 4.5 vCPU-minutes."]}}